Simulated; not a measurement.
{"formula": "CaCuSF", "space_group": "P4/nmm", "property": "point defect", "of": {"defect": "Cu on Ca's site"}, "method": {"name": "HSE06 supercell at one k-point, with the atoms held where r²SCAN left them after a search in PBEsol, and corrected for its size", "program": "VASP 6.6.1, with our DFT code for the band gap and the permittivities, and pydefect 0.10.1 for the correction"}, "notes": ["Charges from +1 to −3 were calculated, in a supercell of 64 atoms whose images lie 10.7 Å apart. There, at one mean-value k-point, away from Γ, VASP relaxed 13 defect structures with PBEsol, and then, with r²SCAN, the best at each charge that the defect held. A relaxation stops, often at its first step in the second functional, once it is predicted to gain under 4 meV more in the first or 8 meV in the second, and that gain is counted. One that runs out of steps may have up to 50 meV left. The size correction (after Kumagai and Oba) uses a static permittivity of 12.2 to 14.8 by axis.", "Where Cu has a partly filled d or f shell, its levels are less sure, since its structures and spins come from semilocal functionals, and a hybrid too can misplace such a shell.", "Only the nearest neighbours are listed, so longer bonds may be left out.", "The remaining notes are on the crystal's structure and ground state.", "r²SCAN puts Cu's and Ag's filled d levels too high, so such a compound's gap is typically 0.6 to 1.1 eV too narrow, and can close."], "caution": "Some of these results are doubtful; see the notes after them.", "structure": {"origin_choice": 2, "cell": {"a": 3.784, "c": 8.382}, "sites": [["Ca", "2c", 0.25, 0.25, 0.3402], ["Cu", "2a", 0.75, 0.25, 0], ["S", "2c", 0.25, 0.25, 0.8247], ["F", "2b", 0.75, 0.25, 0.5]], "relaxed_in": "r²SCAN", "starting_structure": "a calculated one, made by putting other elements into a structure from the Materials Project or the Crystallography Open Database and relaxing it with the learned potential PET-OMat"}, "values": {"host_band_gap_eV": 2.9, "stable_charges": [0, -1], "further_charges_may_be_stable": true, "transition_levels": [{"charges": "0/-1", "above_valence_band_eV": null, "below_conduction_band_eV": null}]}, "ground_state": {"method": "r²SCAN", "program": "our DFT code", "energy_above_hull_meV_per_atom": 3, "magnetic_order": "none"}, "notes_on_the_results": {"notes": ["VASP then ran HSE06 on two of the defect's structures and on the perfect cell, with the atoms held. Those are the states that were stable in r²SCAN or might become so, with any other spin that lay lowest in PBEsol but that neither of the two could hold, and the hybrid hasn't tested any other charge. The valence-band top is the perfect cell's highest level, moved by r²SCAN's step from its k-point to the true top, and the gap of 2.9 eV is HSE06's by our DFT code.", "As the Fermi level rises through the gap, the defect's charge goes from 0 to −1. (0/−1) isn't settled: at a charge of 0, its hole might trap itself in so polar a crystal, and no distortion that would trap it was calculated. It isn't known whether the defect can turn positive.", "Counting from the valence-band top, the study from r²SCAN's energies, in the same gap, has (0/−1) not settled; (−1/−3) unsettled at 2.89 eV. Not all of that study's levels are settled.", "At a charge of −1, it has 4 S at 2.47 to 2.91 Å and 4 Cu at 2.48 to 2.65 Å, where Ca had 4 F at 2.32 Å and 4 S at 3.01 Å (of which 4 F are now 3.15 to 3.43 Å away), and lies 1.2 Å off the site.", "HSE06 often makes so wide a gap too narrow, by a few tenths of an eV or, in the widest, by over 2 eV, so levels may lie further from one edge or both than is given, and one just inside the true gap may be missed."], "on_the_method": {"known_error": "This sort of defect wasn't checked systematically, but donors' levels deeper than 0.1 eV were 0.3 eV from measured ones on average, and anion vacancies' 0.5 eV."}}, "run_times": {"this_property": ["Our DFT code, r²SCAN single point (8 atoms, 72 k-points): 7 s on 4 vCPUs (AMD EPYC).", "Our DFT code, HSE06 single point (8 atoms, 72 k-points): 14 s on 16 vCPUs (AMD EPYC).", "Our DFT code, r²SCAN single point with band energies (8 atoms, 144 k-points, bands at 4 k-points): 9 s on 4 vCPUs (AMD EPYC).", "Our DFT code, r²SCAN DFPT Γ-point phonons, permittivity and Born charges with their ground state (8 atoms, 128 k-points, further k-points of its own for the field's response): 27 s on 16 vCPUs (AMD EPYC).", "pydefect, finite-size charge corrections, 22 runs: 1 to 5 s each on 4 vCPUs (AMD EPYC), summing to 47 s.", "Its runs, timed or not, include those on the perfect crystal, and the semilocal search for the defect's structures."]}}